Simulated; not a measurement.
{"formula": "Ca2EuSbBr3", "space_group": "P4/mmm", "property": "orbital make-up of the electronic states", "method": {"name": "r²SCAN+rVV10, with Löwdin's projections of the states", "program": "our DFT code", "known_error": "In our tests on 61 crystals, our DFT code and VASP agreed within 0.05 eV on a centre and 1 point on a share nine times in ten, but another choice of orbitals often changes a share by 10 to 60% of itself, and typically moves a centre by 0.1 eV, or by 0.3 for an early metal's d and 0.7 for a metal's p."}, "notes": ["Our DFT code projects the states on free atoms' orbitals, made orthogonal by Löwdin's method, and our own script averages over energy, so counts and shares are approximate.", "A shell's centre is the mean energy of the middle 80% of its filled states, over all its element's atoms, and its marks are the means around their 10% and 90% points. Its count includes its share of the bonds, so a formally empty shell has one too.", "Energies are from the valence-band top, and states are counted down to −12 eV, or −17 for Eu 5d, Sb 5s, Sb 5p and Br 4p. A shell may have gaps between its marks, so its centre is a mean and needn't be a level. Weight in a distant band can pull a mark far out, and the centre too.", "The shares of the highest filled and the lowest empty state are means over any states that are degenerate with them. Those within 0.3 eV can differ, since a flatter band nearby can outweigh that state.", "The rest of the states lies in shells that aren't named, such as most elements' outer s, or in no orbital, as between the atoms. Most metals' empty p shells aren't projected on, so their neighbours' counts and shares take in part of that weight.", "The empty d shell of Ca is projected on for the shares, and not for the counts.", "The d shells of Ca and Eu are wide enough to take in part of the neighbours' states, so their weight in the filled states can be too high.", "These states are calculated without spin–orbit coupling, which would split Br 4p, Eu 4f and Sb 5p, and could mix or swap the make-up of the band edges.", "The remaining notes are on the crystal's structure and ground state.", "r²SCAN can make the volume of a compound of divalent Eu 5% too small.", "r²SCAN puts europium's filled 4f states too high, so the real gap may be much wider than r²SCAN's.", "The ground state's two gaps alone don't show whether spin–orbit coupling has inverted the bands.", "With spin–orbit coupling a gap in r²SCAN+rVV10 is usually too narrow, unless the bands are inverted, so it needn't be nearer the real one than the gap without.", "r²SCAN+rVV10 can choose the wrong magnetic order, or give one to a crystal that really has none."], "values": {"filled_shells": {"Eu 5d": {"electrons_per_atom": 1.3, "centre_eV": -4.32, "lower_mark_eV": null, "upper_mark_eV": -2.1}, "Eu 4f": {"electrons_per_atom": 7.0, "centre_eV": -0.15, "lower_mark_eV": -0.2, "upper_mark_eV": -0.1}, "Sb 5s": {"electrons_per_atom": 1.6, "centre_eV": -9.32, "lower_mark_eV": -9.5, "upper_mark_eV": -8.6}, "Sb 5p": {"electrons_per_atom": 4.7, "centre_eV": -2.29, "lower_mark_eV": -3.0, "upper_mark_eV": -1.7}, "Br 4p": {"electrons_per_atom": 5.6, "centre_eV": -5.12, "lower_mark_eV": -5.8, "upper_mark_eV": -4.3}}, "shares_within_0.3_eV_of_the_valence_band_top_percent": {"Eu 4f": 98, "Ca 3d": 1}, "shares_within_0.3_eV_of_the_conduction_band_bottom_percent": {"Ca 3d": 52, "Eu 5d": 40, "Sb 5p": 2, "Eu 4f": 1, "Br 4p": 1, "the rest": 5}, "shares_of_the_highest_filled_state_percent": {"Eu 4f": 87, "Sb 5p": 11, "Br 4p": 1, "the rest": 1}, "shares_of_the_lowest_empty_state_percent": {"Ca 3d": 49, "Eu 5d": 46, "the rest": 4}}, "structure": {"cell": {"a": 6.101, "c": 6.229}, "sites": [["Ca", "2e", 0, 0.5, 0.5], ["Eu", "1a", 0, 0, 0], ["Sb", "1b", 0, 0, 0.5], ["Br", "1d", 0.5, 0.5, 0.5], ["Br", "2f", 0, 0.5, 0]], "relaxed_in": "r²SCAN+rVV10", "starting_structure": "a calculated one from the Open Quantum Materials Database"}, "ground_state": {"method": "r²SCAN+rVV10", "program": "our DFT code", "energy_above_hull_meV_per_atom": 21, "magnetic_order": "antiferromagnetic"}, "notes_on_the_results": {"notes": ["Part of Eu 5d lies far down, among the s bands, which pull its lower mark down to −8.2 eV, so that isn't given as a value."]}, "run_times": {"this_property": ["Our DFT code, r²SCAN+rVV10 single point with density of states, 2 runs (14 atoms, 75 k-points, 405-point k-mesh for the density of states, spin-polarised): 34 to 46 s each on 16 vCPUs (Intel Xeon).", "Of these, the runs added for the analysis of the shells (methods run: r²SCAN+rVV10) used 12 vCPU-minutes.", "Of these, the runs added for the analysis of the band edges (methods run: r²SCAN+rVV10) used 9.1 vCPU-minutes.", "A calculation may also rest on runs that weren't added for it."]}}